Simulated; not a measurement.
{"formula": "YSc5In2", "space_group": "Pbam", "property": "magnetic ground state among collinear orders", "method": {"name": "r²SCAN", "program": "dft", "known_error": "On metals with no moment on V to Ni or in an f shell in our tests, it told rightly whether a magnet has a net moment or is an antiferromagnet in 4 of 7, gave moments to 7 of 18 that have no magnetic order, and made weak magnets' moments several times too large. Its competing phases and elements may have used any of our builds. Put on one zero, their energies agreed within 0.13 meV per atom in nine of ten, but about one magnetic run in fifty ended in another state."}, "notes": ["The moments are spins alone, and a site's is that within a sphere whose radius is about 0.4 of its atom's shortest bond.", "A label such as Sc1 counts that element's sites, in the structure's order.", "The polarisation is averaged over about 0.1 eV.", "r²SCAN can give a metal moments that are too large, or that the real one lacks, and can choose the wrong order."], "caution": "Some of these results are doubtful; see the notes after them.", "structure": {"cell": {"a": 6.493, "b": 13.001, "c": 4.581}, "sites": [["Y", "2a", 0, 0, 0], ["Sc", "2c", 0, 0.5, 0], ["Sc", "4g", 0.0026, 0.2543, 0], ["Sc", "4h", 0.2441, 0.6287, 0.5], ["In", "4h", 0.2479, 0.3731, 0.5]], "relaxed_in": "r²SCAN", "starting_structure": "a calculated one from the Alexandria database"}, "values": {"magnetic_order": "ferromagnetic", "kind_of_order_is_decided_in_this_method": true, "net_moment_μB_per_formula_unit": 3.75, "magnetisation_T": 0.23, "site_moments_μB": {"Y": 0.3, "Sc1": 0.51, "Sc2": 0.48, "Sc3": 0.49, "In": -0.07}, "spin_polarisation_at_fermi_level_percent": 72, "list_of_orders": [{"order": "parallel spins", "energy_meV_per_magnetic_atom": 0}, {"order": "spins opposed in half of the Sc2–Sc3 pairs at 3.18 Å and none of the Sc3–Sc3 pairs at 4.53 Å (0.1 μB on Y and 0.2 to 0.6 μB on Sc)", "energy_meV_per_magnetic_atom": 15.6}, {"order": "spins opposed in none of the Sc3–Sc3 pairs at 4.53 Å and all at 4.58 Å (no moment on Y and 0.6 μB on only 2/5 of the Sc)", "energy_meV_per_magnetic_atom": 17.1}]}, "ground_state": {"method": "r²SCAN", "program": "dft", "energy_above_hull_meV_per_atom": 33}, "notes_on_the_results": {"notes": ["By their coarse meshes of k-points, the list's energies can be several meV off.", "This is the lowest state found from 39 collinear starts. The list's distances and energies, per Y or Sc atom, are from rougher runs with fewer k-points, on the structure relaxed from parallel spins. With the two compared states relaxed and with the full k-points, the best other state (spins opposed in half of the Sc2–Sc3 pairs at 3.18 Å, half of Sc3–Y at 3.29 Å and none of Sc3–Sc3 at 4.53 Å) lies 9.9 meV per Y or Sc atom higher. The list leaves out further states, from +27 up."]}}